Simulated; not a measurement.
{"formula": "TlCuGaF6", "space_group": "C2", "property": "refractive index and optical absorption", "method": {"name": "r²SCAN by independent particles, moved to HSE06's gap, without excitons, local fields, phonons or spin–orbit coupling", "program": "dft", "known_error": "We have no test on magnets, and in our tests on 54 other crystals with direct gaps over 1.2 eV, it missed the refractive index measured below the gap by 3% on average."}, "notes": ["The onsets share the error of HSE06's gap. In our tests on 44 magnetic insulators of 3d metals, HSE06 missed the measured gap, mostly an edge of absorption, by 0.7 eV on average, and was usually too wide.", "Coordinates of k are in the reciprocal axes of the conventional cell.", "The remaining notes are on the crystal's structure and ground state.", "r²SCAN can choose the wrong magnetic order, or give one to a crystal that really has none."], "caution": "Some of these results are doubtful; see the notes after them.", "values": {"refractive_index_at_long_wavelengths": 1.51, "electronic_permittivity": 2.29, "refractive_index_at_589_nm": 1.53, "refractive_index_at_589_nm_by_polarisation": {"at 39° from a": 1.51, "at 41° from c": 1.54, "along b": 1.54}, "birefringence_at_long_wavelengths": 0.032, "birefringence_at_589_nm": 0.035, "abbe_number": 55, "onset_of_direct_absorption_at_1_per_μm_eV": 4.15, "onset_above_band_gap_eV": 0.03, "onset_of_direct_absorption_at_10_per_μm_eV": 6.94, "direct_absorption_at_589_nm_per_μm": 0, "efficiency_of_an_ideal_solar_cell_0.5_μm_thick_by_direct_absorption_percent": 0.0}, "structure": {"cell": {"a": 5.424, "b": 8.837, "c": 6.053, "beta": 91.86}, "sites": [["Tl", "2a", 0, 0, 0], ["Cu", "2b", 0, 0.6734, 0.5], ["Ga", "2b", 0, 0.3357, 0.5], ["F", "4c", 0.118, 0.505, 0.6758], ["F", "4c", 0.1544, 0.2026, 0.6966], ["F", "4c", 0.1969, 0.8237, 0.6573]], "relaxed_in": "r²SCAN", "starting_structure": "a calculated one from the Alexandria database"}, "ground_state": {"method": "r²SCAN", "program": "dft", "energy_above_hull_meV_per_atom": 31, "magnetic_order": "ferromagnetic", "kind_of_order_is_decided_in_this_method": false}, "notes_on_the_results": {"notes": ["Every transition is moved up by 2.77 eV, which makes the least direct gap 4.15 eV, as in HSE06. The band gap in HSE06 is 4.12 eV, and without phonons nothing is absorbed between the two.", "The transition across r²SCAN's least direct gap, at the zone-boundary point k = (0, 1, 0), is weak: its Kane energy 2|p|²/m is 0.02 eV, as a mean over polarisations. No transition at that point up to 3.0 eV higher has a mean Kane energy of 1 eV.", "Up to 11 eV, the mean ε₂, smoothed by 0.1 eV, has peaks of 0.24 at 5.5 eV, 0.29 at 7.0 eV, 2.6 at 8.9 eV and 2.5 at 10.8 eV.", "The shift exceeds the gap that it corrects, so the strength of the absorption near the edge is uncertain. Where that absorption is strong, the index is uncertain too, even at long wavelengths. In a magnet one shift for all transitions is crude, and those within an ion's own shell, which colour many such crystals, are missing. If p, d or f levels of Tl form a band edge, spin–orbit coupling mixes them, which can brighten a weak or forbidden transition, though not one that parity forbids.", "The remaining notes are on the crystal's structure and ground state.", "The magnetic order is undecided, since the lowest states are too close to rank with confidence.", "Without a U, the gap in r²SCAN of a compound with moments on an open d shell can be several times too narrow."]}, "run_times": {"this_property": ["HSE06 single point with band energies (9 atoms, 48 k-points, bands at 5 k-points, spin-polarised): 18 s on 16 vCPUs (AMD EPYC).", "r²SCAN single point with independent-particle optics (9 atoms, 294 k-points, 75 bands, k·p interpolation between the k-points, spin-polarised): 42 s on 16 vCPUs (Intel Xeon).", "r²SCAN single point with independent-particle optics (9 atoms, 294 k-points, 1 k-point for the optics, 13 empty bands, spin-polarised): 30 s on 16 vCPUs (AMD EPYC).", "Together these used 24 vCPU-minutes."]}}